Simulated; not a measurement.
{"formula": "CsRb6Au2O", "space_group": "P1", "property": "electric field gradients and quadrupole couplings", "method": {"name": "r²SCAN", "program": "dft", "known_error": "These runs use's own PAW data, which differ from the ground state's."}, "notes": ["The gradients are for atoms at rest. Vzz is the tensor's principal value of largest size. A coupling is the size of eQVzz/h, for the isotope's tabulated quadrupole moment Q (Stone, IAEA, INDC(NDS)-0833, 2021). A site's number counts its element's sites in the structure's order.", "Spin–orbit coupling is left out, which can move the gradients at and beside Au. In our tests it moved some heavy elements' by next to nothing, and Bi's in Bi₂Se₃ by over half."], "caution": "Some of these results are doubtful; see the notes after them.", "structure": {"cell": {"a": 7.935, "b": 8.578, "c": 9.404, "alpha": 67.91, "beta": 65.08, "gamma": 63}, "sites": [["Cs", "1a", 0, 0, 0], ["Rb", "1a", 0.1178, 0.5883, 0.7168], ["Rb", "1a", 0.3976, 0.4879, 0.2924], ["Rb", "1a", 0.381, 0.9127, 0.3603], ["Rb", "1a", 0.5957, 0.1765, 0.6597], ["Rb", "1a", 0.6166, 0.5939, 0.7138], ["Rb", "1a", 0.8613, 0.4803, 0.2955], ["Au", "1a", 0.096, 0.2455, 0.6004], ["Au", "1a", 0.6436, 0.7911, 0.9836], ["O", "1a", 0.4901, 0.5462, 0.512]], "relaxed_in": "r²SCAN", "starting_structure": "a calculated one from the Alexandria database"}, "values": {"sites": {"Cs": {"Vzz_1e21_V_per_m2": -3.63, "asymmetry": 0.9, "isotope": "133Cs", "quadrupole_coupling_size_MHz": 0.301, "highest_NQR_line_MHz": 0.059}, "Rb1": {"Vzz_1e21_V_per_m2": -9.76, "asymmetry": 0.18, "isotope": "87Rb", "quadrupole_coupling_size_MHz": 31.5, "highest_NQR_line_MHz": 15.8}, "Rb2": {"Vzz_1e21_V_per_m2": -7.17, "asymmetry": 0.81, "isotope": "87Rb", "quadrupole_coupling_size_MHz": 23.1, "highest_NQR_line_MHz": 12.8}, "Rb3": {"Vzz_1e21_V_per_m2": -6.58, "asymmetry": 0.64, "isotope": "87Rb", "quadrupole_coupling_size_MHz": 21.3, "highest_NQR_line_MHz": 11.3}, "Rb4": {"Vzz_1e21_V_per_m2": -8.26, "asymmetry": 0.03, "isotope": "87Rb", "quadrupole_coupling_size_MHz": 26.7, "highest_NQR_line_MHz": 13.3}, "Rb5": {"Vzz_1e21_V_per_m2": -9.56, "asymmetry": 0.15, "isotope": "87Rb", "quadrupole_coupling_size_MHz": 30.9, "highest_NQR_line_MHz": 15.5}, "Rb6": {"Vzz_1e21_V_per_m2": -7.05, "asymmetry": 0.87, "isotope": "87Rb", "quadrupole_coupling_size_MHz": 22.7, "highest_NQR_line_MHz": 12.7}, "Au1": {"Vzz_1e21_V_per_m2": 2.12, "asymmetry": 0.29, "Vzz_axis": "towards a neighbouring Cs", "isotope": "197Au", "quadrupole_coupling_size_MHz": 28.0, "highest_NQR_line_MHz": 14.2}, "Au2": {"Vzz_1e21_V_per_m2": 4.68, "asymmetry": 0.21, "Vzz_axis": "at 31° to its shortest bond (to Rb)", "isotope": "197Au", "quadrupole_coupling_size_MHz": 61.9, "highest_NQR_line_MHz": 31.2}, "O": {"Vzz_1e21_V_per_m2": 0.74, "asymmetry": 0.31, "isotope": "17O", "quadrupole_coupling_size_MHz": 0.459, "highest_NQR_line_MHz": 0.135}}}, "ground_state": {"method": "r²SCAN", "program": "dft", "energy_above_hull_meV_per_atom": 38, "magnetic_order": "none"}, "notes_on_the_results": {"notes": ["At Au1, a coarser mesh of k-points changes the gradient by 6%.", "By Löwdin's projections in the DFT code, Au1's d orbitals hold 9.92 electrons, and dxy + dx²−y² − (dxz + dyz)/2 − dz² is +0.02, with z along the axis of Vzz; Au2's d orbitals hold 9.94 electrons, and dxy + dx²−y² − (dxz + dyz)/2 − dz² is 0.00, with z along the axis of Vzz. These counts move charge from anions to cations, so they compare only between sites with like neighbours, and to about 0.03 electron. A positive imbalance makes Vzz more positive, but uneven p orbitals, which aren't counted, often outweigh it.", "The gradient at Au1 and Au2 is less sure than the known error says. Those of linear gold(I) were 11 to 38% too small, and those of square-planar gold(III) up to 1.9 mm/s off, most of all where the measured one is near zero.", "At Cs, Rb1, Rb2, Rb3, Rb4, Rb5, Rb6 and O, a coarser mesh of k-points may change the gradient by up to a quarter, or by 0.04 × 10²¹ V/m² where it is small.", "Where the asymmetry is near 1, Vzz's sign and axis say little.", "The remaining notes are on the crystal's structure and ground state.", "The crystal's relaxation moved far from the starting structure."]}, "run_times": {"this_property": ["r²SCAN single point with electric field gradients (10 atoms, 880 k-points): 3.0 min on 16 vCPUs (Intel Xeon).", "r²SCAN single point with electric field gradients on a coarser k-mesh as a check (10 atoms, 432 k-points): 63 s on 16 vCPUs (Intel Xeon).", "r²SCAN single point (10 atoms, 210 k-points): 56 s on 16 vCPUs (Intel Xeon).", "Together these used 81 vCPU-minutes."]}}